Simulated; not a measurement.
{"formula": "CuScAs2O7", "space_group": "C2", "property": "Raman spectrum", "method": {"name": "harmonic modes at Γ, from force constants, Born charges and Raman tensors by perturbation theory in r²SCAN, with Placzek's formula for a powder's areas at 532 nm and 300 K, off resonance", "program": "The DFT code, with our own scripts for the modes, their symmetries and their areas", "known_error": "In our tests on 40 insulators, half of 110 measured Raman lines were met within 1.4%, and nine in ten within 7%; the line of largest area was the one that is measured strongest in 8 of 10 crystals (whose spectra we took from memory), and no efficiency was set against a measured one."}, "notes": ["Strongest means of largest area. Widths aren't calculated, and a narrow line may stand taller.", "Only a few kinds of bond are examined in naming a mode's motion, so it may also stretch others.", "Copper's filled 3d levels lie too high in r²SCAN, which often makes the gap far too narrow, so the electrons' response may be several times too large.", "Stability away from Γ wasn't calculated.", "The remaining notes are on the crystal's structure and ground state.", "r²SCAN binds monovalent Cu in oxides too weakly against divalent Cu and the metal, by about 0.1 eV for each Cu atom in our test against measurement. So it makes Cu₂O unstable against CuO and Cu, though the real one is stable.", "r²SCAN puts Cu's and Ag's filled d levels too high, so such a compound's gap is typically 0.8 to 1.5 eV too narrow, and can close."], "caution": "Some of these results are doubtful; see the notes after them.", "values": {"lines_allowed_by_symmetry": 30, "strongest_line_cm-1": 441, "strongest_line_percent_of_area": 16, "strongest_line_efficiency_1e-9_per_cm_per_sr": 1800, "total_efficiency_1e-9_per_cm_per_sr": 11000, "lines": [{"frequency_cm-1": 41, "symmetry": "B", "area_percent_of_strongest": null, "kinetic_energy_and_motion": "Cu 79%"}, {"frequency_cm-1": 87, "symmetry": "A", "area_percent_of_strongest": 6, "kinetic_energy_and_motion": "O 56%, Cu 26%"}, {"frequency_cm-1": 91, "symmetry": "B", "area_percent_of_strongest": 2, "kinetic_energy_and_motion": "O 53%, As 23%, Cu 16%"}, {"frequency_cm-1": 106, "symmetry": "A", "area_percent_of_strongest": 18, "kinetic_energy_and_motion": "Cu 43%, O 40%, As 16%"}, {"frequency_cm-1": 118, "symmetry": "B", "area_percent_of_strongest": 4, "kinetic_energy_and_motion": "Cu 56%, O 38%"}, {"frequency_cm-1": 144, "symmetry": "B", "area_percent_of_strongest": "<1", "kinetic_energy_and_motion": "O 78%, As 16%"}, {"frequency_cm-1": 182, "symmetry": "B", "area_percent_of_strongest": 21, "kinetic_energy_and_motion": "O 50%, Sc 28%, As 20%"}, {"frequency_cm-1": 184, "symmetry": "A", "area_percent_of_strongest": 20, "kinetic_energy_and_motion": "As 42%, O 35%, Sc 16%"}, {"frequency_cm-1": 198, "symmetry": "A", "area_percent_of_strongest": 8, "kinetic_energy_and_motion": "O 75%; bends As₂O₇ groups"}, {"frequency_cm-1": 227, "symmetry": "B", "area_percent_of_strongest": 13, "kinetic_energy_and_motion": "O 70%, As 18%; bends As₂O₇ groups"}, {"frequency_cm-1": 261, "symmetry": "B", "area_percent_of_strongest": 12, "kinetic_energy_and_motion": "O 46%, Sc 39%"}, {"frequency_cm-1": 276, "symmetry": "B", "area_percent_of_strongest": 11, "kinetic_energy_and_motion": "O 86%; bends As₂O₇ groups"}, {"frequency_cm-1": 281, "symmetry": "A", "area_percent_of_strongest": 5, "kinetic_energy_and_motion": "O 84%; bends As₂O₇ groups"}, {"frequency_cm-1": 302, "symmetry": "B", "area_percent_of_strongest": 4, "kinetic_energy_and_motion": "O 62%, As 23%; bends As₂O₇ groups"}, {"frequency_cm-1": 334, "symmetry": "A", "area_percent_of_strongest": 31, "kinetic_energy_and_motion": "O 92%; bends As₂O₇ groups"}, {"frequency_cm-1": 348, "symmetry": "A", "area_percent_of_strongest": 7, "kinetic_energy_and_motion": "O 48%, As 28%, Sc 24%; bends As₂O₇ groups"}, {"frequency_cm-1": 370, "symmetry": "B", "area_percent_of_strongest": 29, "kinetic_energy_and_motion": "O 98%; bends As₂O₇ groups"}, {"frequency_cm-1": 370, "symmetry": "A", "area_percent_of_strongest": 28, "kinetic_energy_and_motion": "O 42%, As 38%, Sc 20%; bends As₂O₇ groups"}, {"frequency_cm-1": 394, "symmetry": "B", "area_percent_of_strongest": 4, "kinetic_energy_and_motion": "Sc 53%, As 27%, O 20%; stretches Sc–O"}, {"frequency_cm-1": 412, "symmetry": "A", "area_percent_of_strongest": 86, "kinetic_energy_and_motion": "O 86%; bends As₂O₇ groups"}, {"frequency_cm-1": 441, "symmetry": "A", "area_percent_of_strongest": 100, "kinetic_energy_and_motion": "O 83%; bends As₂O₇ groups"}, {"frequency_cm-1": 457, "symmetry": "B", "area_percent_of_strongest": 31, "kinetic_energy_and_motion": "O 79%, As 15%; bends As₂O₇ groups"}, {"frequency_cm-1": 522, "symmetry": "A", "area_percent_of_strongest": 16, "kinetic_energy_and_motion": "O 70%, As 30%; stretches As–O symmetrically"}, {"frequency_cm-1": 744, "symmetry": "B", "area_percent_of_strongest": 10, "kinetic_energy_and_motion": "O 89%; stretches As–O"}, {"frequency_cm-1": 790, "symmetry": "A", "area_percent_of_strongest": 53, "kinetic_energy_and_motion": "O 85%; stretches As–O"}, {"frequency_cm-1": 792, "symmetry": "B", "area_percent_of_strongest": 17, "kinetic_energy_and_motion": "O 78%, As 21%; stretches As–O antisymmetrically"}, {"frequency_cm-1": 809, "symmetry": "A", "area_percent_of_strongest": 54, "kinetic_energy_and_motion": "O 82%, As 18%; stretches As–O antisymmetrically"}, {"frequency_cm-1": 838, "symmetry": "B", "area_percent_of_strongest": 22, "kinetic_energy_and_motion": "O 91%; stretches As–O antisymmetrically"}, {"frequency_cm-1": 905, "symmetry": "B", "area_percent_of_strongest": 5, "kinetic_energy_and_motion": "O 92%; stretches As–O"}, {"frequency_cm-1": 930, "symmetry": "A", "area_percent_of_strongest": 11, "kinetic_energy_and_motion": "O 92%; stretches As–O"}], "optical_modes_by_where_symmetry_allows_them": {"Raman and infrared": "14A + 16B"}, "mean_electronic_permittivity": 4.21}, "structure": {"cell": {"a": 6.86, "b": 8.476, "c": 4.922, "beta": 103.93}, "sites": [["Cu", "2a", 0, 0, 0], ["Sc", "2a", 0, 0.6251, 0], ["As", "4c", 0.2104, 0.2865, 0.4104], ["O", "2b", 0, 0.2044, 0.5], ["O", "4c", 0.1155, 0.8075, 0.2853], ["O", "4c", 0.1559, 0.4624, 0.2656], ["O", "4c", 0.246, 0.1485, 0.1795]], "relaxed_in": "r²SCAN", "starting_structure": "a calculated one from the Open Quantum Materials Database"}, "ground_state": {"method": "r²SCAN", "program": "dft", "energy_above_hull_meV_per_atom": 60, "magnetic_order": "none"}, "notes_on_the_results": {"notes": ["Its lines under 50 cm⁻¹ aren't counted among the strongest, in the shares or in the efficiencies. They lie close to the laser's own line, and their areas go nearly as the inverse square of an unsure frequency. As calculated, and in percent of the strongest line above 50 cm⁻¹, the area is 2 at 41 cm⁻¹.", "The line at 412 cm⁻¹ is 86% as strong as the strongest, so a small error could make them change places.", "In the vibration at 441 cm⁻¹, with the largest move of an atom taken as 0.1 Å, the first-order changes of length include 0.00 to +0.02 Å for As–O (1.66 to 1.75 Å long, and changing most at 1.69), −0.02 to +0.11 Å for Sc–O (2.02 to 2.14 Å long, and changing most at 2.11) and −0.06 to −0.05 Å for Cu–O (2.12 to 2.17 Å long, and changing most at 2.17).", "For the three strongest lines above 50 cm⁻¹, the sites with at least 15% of the kinetic energy are: O2 (52%) and O4 (17%) in the A line at 441 cm⁻¹; O4 (59%) in the A line at 412 cm⁻¹; O2 (71%) and As (18%) in the A line at 809 cm⁻¹. An element's sites are numbered in the structure's order.", "With a least direct gap of only 0.76 eV in r²SCAN, the Raman strengths are rough, and in our test a gap of 1.2 eV gave ZnO the wrong strongest line. They grow fast as a gap narrows, so any error in the gap shows in them, and a laser of 2.33 eV that is near the real gap, or above it, gives other strengths, by resonance.", "Polar modes are given at their transverse frequencies, with only the Raman area that is scattered within about 15 cm⁻¹ of those. Their longitudinal and oblique waves scatter at other frequencies, up to 987 cm⁻¹, and are left out of the lines, the total and the shares."]}, "run_times": {"this_property": ["r²SCAN DFPT Γ-point phonons, permittivity and Born charges with their ground state (11 atoms, 288 k-points, further k-points of its own for the field's response): 2.2 min on 16 vCPUs (Intel Xeon).", "r²SCAN DFPT Raman tensors and χ⁽²⁾ with their ground state (11 atoms, 5×5×5 k-mesh, 576-point k-mesh for the density and further k-points of its own for the field's response): 12 min on 16 vCPUs (Intel Xeon).", "Together these used 3.8 vCPU-hours."]}}